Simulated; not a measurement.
{"property": "migration barrier of a dopant or an impurity", "host": "WS2", "host_structure": "bulk 2H", "guest": "Mn", "defect": "interstitial Mn", "charge": 2, "unpaired_electrons": 5, "choice_of_charge": "A rough first look in r²SCAN tried the charges +3, +2, +1 and 0, and set aside +3, for which it had no lowest form that held its carriers. This one was taken as the lowest of the rest over part of the gap. It needn't be the stable one at a given Fermi level.", "definition": "The highest point of the lowest path that was found on which the guest can travel without end in at least one direction, counted from the defect's lowest form (a form is a relaxed local minimum), at a fixed charge and spin. As for diffusion in equilibrium, the path needn't pass through that form, though a guest that starts there has to get out of it first. The guest may take a host atom's site while that atom stays beside it (within 3.3 Å for the lowest form, unless the path has a lower one, and about 4.7 Å on the way, or 0.3 Å more in the larger cell). It leaves out the energy to form the defect, and any trapping at others.", "method": "Plane-wave PAW DFT in our DFT code, on the host's measured lattice (Schutte et al., 1987, doi:10.1016/0022-4596(87)90057-0), with the supercell fixed and all atoms free, but for one far atom in each layer, whose two coordinates along the layer were fixed to keep the layers in register. Forms were relaxed from many starts and joined by climbing-image elastic bands, in r²SCAN at 420 eV, in 72 sites with one mean-value k-point. The search then went on from its low forms and hops in 192 sites with one mean-value k-point. In all it took 60 relaxations and 20 bands in r²SCAN. r²SCAN's barrier is from single points on the deciding structures, at 520 eV with 2×2×2 k-points. HSE06's adds to each of those the change from r²SCAN to HSE06 in the 72-site cell, where both relaxed the forms and the bands. HSE06 had no search of its own. The number of unpaired electrons was held, and a path on which it changes could be lower. A charged cell has a uniform background, and no correction, which would nearly cancel in a barrier. There is no zero-point, thermal, spin–orbit or added dispersion term.", "known_errors": "Against measured barriers of interstitials, r²SCAN missed 13 in covalent semiconductors, mostly silicon, by 0.11 eV on average (at worst 0.75 too low); 5 of H, Li and He in TiO₂, SnO₂ and In₂O₃ by 0.42 eV on average (at worst 1.15 too low); and 10 loosely measured ones, most in nitrides, by 0.43 eV on average (at worst 1.15 too low). HSE06 did about as well. None was of a halogen or in HfO₂, ZrO₂ or Al₂O₃, and a measured barrier can include trapping or be along a harder direction. The search can miss a lower form or path. A second one, with other random starts and twice the effort, moved 3 of 97 barriers by over 0.1 eV. VASP, on the same structures, came within 0.02 eV of 18 r²SCAN barriers of closed-shell defects in hosts with a gap, on average, and 0.11 at worst.", "migration_barrier_eV": {"r2SCAN": 0.84, "HSE06": 0.84}, "r2SCAN_barrier_is_for_travel": "within the (0 0 1) plane", "directions": {"about": "These are r²SCAN's as relaxed, and those by extent count from form A. Directions and planes are in the conventional cell, and stand for their equivalents, which together may span more dimensions than one path does. All but the lowest had a lighter search, and so are upper bounds.", "r2SCAN_barriers_by_extent_of_travel_eV": {"within the (0 0 1) plane": 0.84}}, "path": {"about": "Structures and energies here are r²SCAN's as relaxed, before the final single points, and energies count from form A. A letter stands for all of a form's copies by symmetry, and a hop may be taken either way. Up to five of the lowest forms are listed, with those on the path. Other atoms than those named may lie well off their sites.", "forms": {"A": {"r2SCAN_energy_eV": 0.0, "is": "Mn between the sites. Nearest to the guest are 6 S at 2.44 Å."}, "B": {"r2SCAN_energy_eV": 0.68, "is": "Mn between the sites. Nearest to the guest are 4 S at 2.19 to 2.30 Å."}}, "hops": [{"hop": 1, "between": ["A", "B"], "largest_moves": "Mn by 1.9 Å", "r2SCAN_energies_along_it_eV": [0.0, 0.29, 0.84, 0.72, 0.68], "is_the_highest": true}], "a_sequence_of_hops_that_repeats": [1, 1], "at_the_highest_saddle": "Nearest to the guest are 3 S at 2.20 to 2.25 Å and 1 S at 2.74 Å."}, "r2SCAN_as_relaxed_by_sites_in_the_supercell_eV": {"72": 0.9, "192": 0.84, "72, for the larger cell's form and saddle": 0.89}, "structures": {"about": "The cells are the host's measured ones. The atoms are those within 4.5 Å of the guest, in Å from it, as r²SCAN relaxed them. The saddle needn't lie beside the lowest form.", "space_group": "P6_3/mmc (194)", "conventional_cell_ang": [[3.153, 0.0, 0.0], [-1.577, 2.731, 0.0], [0.0, 0.0, 12.323]], "supercell_ang": [[12.612, 0.0, 0.0], [-6.306, 10.922, 0.0], [0.0, 0.0, 24.646]], "lowest_form": ["Mn 0.00 0.00 0.00", "S 0.00 1.85 1.59", "S 1.60 -0.93 1.59", "S 0.00 -1.85 -1.59", "S -1.60 -0.92 1.59", "S -1.60 0.92 -1.59", "S 1.60 0.92 -1.59", "W 1.59 0.92 3.15", "W -1.59 0.92 3.15", "W 0.00 -1.83 3.15", "W -1.59 -0.92 -3.15", "W 1.59 -0.92 -3.15", "W 0.00 1.83 -3.15", "S 3.15 1.82 1.56", "S -3.15 -1.82 -1.56", "S -3.16 1.82 1.56", "S 3.16 -1.82 -1.56", "S 0.00 3.64 -1.56", "S 0.00 -3.64 1.56"], "highest_saddle": ["Mn 0.00 0.00 0.00", "S -0.64 0.38 -2.07", "S -0.54 -1.64 1.44", "S 1.15 1.29 1.44", "S -2.07 1.20 1.33", "W -0.50 0.30 2.94", "S 0.97 -2.35 -1.84", "S 2.53 0.35 -1.84", "S 2.62 -1.51 1.37", "S -2.15 -2.38 -1.85", "S 0.99 3.06 -1.86", "W -0.60 -1.51 -3.48", "W 1.01 1.28 -3.48", "W 1.08 -2.45 2.96", "W 2.66 0.30 2.96", "S -3.73 0.35 -1.86", "S -2.16 3.07 -1.86", "S -3.69 -1.53 1.34", "S -0.52 3.96 1.34", "W -2.23 1.29 -3.49", "W -2.15 -2.44 2.95", "W 1.05 3.09 2.95"]}, "warnings_in_any_run_including_those_set_aside": {"cutoff_below_recommended": "The cutoff of 420 eV is below the recommended 500 eV.", "changed_orbitals": "An atom's p, d or f electrons moved to other orbitals or atoms between two SCF runs.", "changed_spin": "The magnetic moment of an atom or the cell changed by 0.3 Bohr magnetons between two SCF runs.", "neb_end_point": "The last end point has a residual force of 0.1 eV/Å, so the barrier from this end point is underestimated.", "neb_electronic_states": "The barrier may be based on energies from two different electronic states."}, "run_times": ["a first look at one charge, with several r²SCAN relaxations side by side, in our DFT code (73 atoms): 702 s on 16 vCPUs (AMD EPYC).", "a stretch of the search, which is many r²SCAN relaxations and elastic bands, in our DFT code (73 atoms): 4,107 s on 16 vCPUs (AMD EPYC).", "r²SCAN single point, in our DFT code, 2 runs (73 atoms): 24 to 36 s each on 16 vCPUs (AMD EPYC).", "a stretch of the search, which is many r²SCAN relaxations and elastic bands, in our DFT code (193 atoms): 3,293 s on 32 vCPUs (AMD EPYC).", "r²SCAN single point, at the higher cutoff and on the finer mesh, in our DFT code, 2 runs (193 atoms): 497 to 542 s each on 16 vCPUs (AMD EPYC).", "relaxations in r²SCAN and then in HSE06, in our DFT code (73 atoms): 196 s on 16 vCPUs (AMD EPYC).", "elastic bands in r²SCAN and then in HSE06, with their ends' relaxations, in our DFT code (73 atoms): 642 s on 16 vCPUs (AMD EPYC).", "HSE06 single point, in our DFT code (73 atoms): 139 s on 16 vCPUs (AMD EPYC)."]}